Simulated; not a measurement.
{"formula": "SnSe", "space_group": "Pnma", "property": "relaxed structure and ground state", "method": {"name": "B3LYP", "program": "dft", "in_general": "The crystal is relaxed with density functional theory in a plane-wave PAW code, using B3LYP, a hybrid functional that was fitted to molecules, with a fifth of exact exchange, with spin. DFT starts from a learned potential's guess (PET-MAD or PET-OMat) where that lies near the starting structure, and from the starting structure too where the guess goes far. A few collinear magnetic orders are tried wherever a moment survives, and the relaxation keeps the starting symmetry unless such an order lowers it. All this is at 0 K, for perfectly ordered crystals, without zero-point energy, spin–orbit coupling, a Hubbard U or long-range dispersion forces. Here r²SCAN relaxes each crystal first and searches its magnetic orders. B3LYP then relaxes it again on a coarser k-mesh, and its energy is corrected to the usual mesh by the change that r²SCAN shows between the two. In HSE06, where we tested it, that leaves an error of about 2 meV per atom in an insulator, and up to 20 in a metal. Where both functionals give a crystal no moments and a gap of over 0.15 eV, and r²SCAN shows that the coarser mesh displaces its structure, that is corrected in the same way."}, "values": {"volume_Å3_per_atom": 33.48, "density_g_per_cm3": 4.9, "formation_energy_eV_per_atom": -0.436, "band_gap_eV": 2.26, "least_direct_gap_eV": 2.4, "magnetic_order": "none"}, "structure": {"cell": {"a": 12.72, "b": 4.174, "c": 5.045}, "sites": [["Sn", "4c", 0.1328, 0.25, 0.1573], ["Se", "4c", 0.3441, 0.25, 0.0201]], "relaxed_in": "B3LYP", "starting_structure": "a calculated one from the Materials Project", "before_relaxation": {"space_group": "Pnma", "cell": {"a": 11.664, "b": 4.126, "c": 4.701}, "sites": [["Sn", "4c", 0.1188, 0.25, 0.1234], ["Se", "4c", 0.3514, 0.25, 0.0092]]}}, "notes_on_the_results": {"notes": ["Relaxed SnSe: space group Pnma, 8 atoms in the primitive cell, 33.48 Å³ per atom, 4.90 g/cm³", "Neighbours: Sn has 3 Se (1 at 2.77 and 2 at 2.79 Å) [SnSe₃ trigonal pyramid]. Se has 3 Sn (1 at 2.77 and 2 at 2.79 Å).", "The strongest bonds, judged by their lengths, form layers, and the shortest contact between those is Sn–Se at 4.02 Å.", "Formation energy: −0.436 eV per atom, from grey Sn (space group Fd-3m) and trigonal Se (space group P3_121).", "Magnetism: no moments.", "r²SCAN had relaxed the crystal to 28.29 Å³ per atom.", "Band gap (B3LYP): 2.26 eV, indirect, from a point near k = (0, 0, 0.33) to a point near k = (0, 0.4, 0). The least direct gap is 2.40 eV, at a point near k = (0, 0, 0.33). On this structure r²SCAN's gap is 1.51 eV, and its least direct gap is 1.66 eV. Here k is in the reciprocal axes of the conventional cell."]}, "run_times": {"this_calculation": ["r²SCAN single point, 3 runs (8 atoms): from 13 s (30 k-points) to 41 s (40 k-points, spin-polarised) on 4 vCPUs (Intel Xeon), summing to 87 s.", "r²SCAN relaxation (8 atoms, 40 k-points, 9 steps): 61 s on 4 vCPUs (Intel Xeon).", "r²SCAN relaxation (8 atoms, 168 k-points, 9 steps): 28 s on 16 vCPUs (Intel Xeon).", "B3LYP relaxation, 2 runs (8 atoms, 30 k-points): 2.6 min (2 steps) and 11 min (8 steps) on 16 vCPUs (Intel Xeon).", "r²SCAN single point with band energies, 3 runs (8 atoms, 40 k-points): from 23 s (bands at 80 k-points) to 25 s (bands at 16 k-points) on 4 vCPUs (Intel Xeon), summing to 72 s.", "B3LYP single point with band energies (8 atoms, 36 k-points, bands at 4 k-points): 2.2 min on 16 vCPUs (Intel Xeon).", "Together these used 4.5 vCPU-hours."]}}